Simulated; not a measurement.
{"property": "capture of carriers at a defect's level", "host": "β-Ga₂O₃", "formula": "Ga2O3", "space_group": "C2/m", "defect": "C on a site of O next to Fe on a site of Ga", "symbol": "C_O–Fe_Ga", "level": "(+2/+1)", "lies_on": "site 2 of Ga's 2 kinds (6 O at a mean 2.00 Å in the crystal) and site 3 of O's 3 kinds (3 Ga at a mean 1.87 Å in the crystal)", "method": "Every value is calculated by DFT, and not measured, in our plane-wave PAW DFT code. Each is under its method's name: the screened hybrid HSE06; DD-r²SCAN, which is r²SCAN with a share of 1/ε∞ = 0.265 of unscreened exact exchange; the middle-range hybrid HISS; or plain r²SCAN, whose gap is too narrow. The cell has 170 sites, on r²SCAN's lattice, with one mean-value k-point and smooth cutoffs centred on 510 eV (HSE06 and HISS) and 540 eV (DD-r²SCAN and r²SCAN). Each charge's start came from a search of many sites, shapes and spins in r²SCAN and HSE06, on an earlier build. HSE06 relaxed those starts. To find two states that a downhill path joins, one charge's structure is then given the other charge and relaxed. Each method relaxed both states at those spins, and followed each along the line through the minima, with closed shells kept unpolarised. Lower electronic states were searched for at both minima's structures, and not at the other points. The points take a looser SCF tolerance than the default, which moved a test's energy by under 0.2 meV. Where the carrier leaves its orbital on the defect, the difference of the two curves is extended as a straight line. Levels have Kumagai and Oba's correction (Phys. Rev. B 89, 195205), and count from that method's own band edges. The ions beyond the cell are added, as a second vibration that a point charge displaces, to the relaxation energies, Huang–Rhys factors, light, barriers and cross-sections. Cross-sections follow Alkauskas, Yan and Van de Walle (Phys. Rev. B 90, 075202), on each method's anharmonic curves. All take HSE06's electron–phonon coupling with the bands within 26 meV of the edge, uncorrected for the cell's charge, and a point charge's Sommerfeld factor at HSE06's harmonic mean mass. That analysis is by our own code. There is no spin–orbit coupling, dispersion term, vibrational entropy or narrowing of the gap by vibrations.", "lab_check": {"result": "This kind missed most of the marks that were set before it was compared with measurements. Only its levels passed. The figures are HSE06's, mostly for Si, Ge and GaN, and no gate oxide or silicon nitride was checked.", "levels": "Passed in HSE06 and DD-r²SCAN, and missed in the other two. 55 of 57 were found, and missed by 0.13 eV on average (10% of the gap), and by up to 0.67. DD-r²SCAN's missed by 0.13, HISS's by 0.18 and r²SCAN's by 0.28. Differences within a host missed by 0.14 eV, which is 90% of their mean size, though those over 0.2 eV had the right sign in 93% of pairs. The only three in oxides (Ga₂O₃ and ZnO) were all about 0.4 eV too shallow (34 to 71% of their depth). HSE06's gaps of GaN and AlN are 8% too narrow, and the other hybrids' 5 to 16% too wide. Oxides' gaps may be further off.", "relaxation_energies": "Missed. 20 were too large by 0.17 eV on average (53% of the measured mean), as an offset and not a factor, and the other hybrids' were larger still. In GaN about 0.07 eV of that comes from how the measured ones are defined. Changes within a host were good to 28%, and those over 0.1 eV had the right sign in 96% of pairs. Ten phonon energies were 37% too low, largely as they leave out the ions beyond the cell.", "light": "Missed. All 16 energies were too low, by 0.45 eV on average (17%; DD-r²SCAN's missed by 12% and HISS's by 11%) and by up to 1.3 in ZnO, though changes over 0.2 eV within a host all had the right sign. Ten widths in GaN were within 11% on average, but their order was unreliable.", "cross_sections": "Missed badly. 30 of 44 got a value. The 16 that release under three times their relaxation energy were off by a median factor of 10, and by up to 10⁵. The other 14 were off by a median factor of about 6,000, and by up to 10¹⁰ or more, nearly all too low, as were all 7 at attractive centres.", "barriers": "Missed. The cross-sections' own had a value for only 11, which missed by 0.02 eV on average, or as much as their size. Of the 16 classical barriers on the curves, 8 were under 0.1 eV, and the rest were 0.12 to 2.3 eV. So a high barrier or a small cross-section here doesn't show that the real capture is slow."}, "known_error": "A random sample, of 69 levels of 25 defects, was repeated in HSE06 in a cell about twice as large, at one k-point. In gaps over 2 eV the levels moved by 0.3% of the gap on average, the relaxation energies by 1.5% of their mean and the barriers by 5% of theirs. In narrower gaps those were 1.3%, 7% and 27%, the last mostly in a few cases. Cross-sections typically moved under twofold, but at worst by over 10⁵ (in Ge). By the later, fuller set of those repeats, about one in nine distances between the minima, and one in seven Huang–Rhys factors, moved by 10% or more. Searching 26 crossings in all coordinates changed their barriers by about 20% of their mean, and lowered 5 by over 0.1 eV. In a small cell, VASP's HSE06 repeated 172 sums of the two relaxation energies to 0.3% of their mean in the wider gaps, and to 0.5% in the narrower. In one more it ended in another electronic state, and was 55% higher. A barrier that rests on an extended curve is rough. Searching 61 defects again, with three times the random moves, found a lower state at 7 of their 183 stable charges (4%).", "definitions": "Q is the mass-weighted distance along the straight line from the higher charge's minimum (x = 0) to the lower's (x = 1). A charge's relaxation energy is its energy at the other's structure above its own minimum. Its phonon energy is from the cell's curvature along Q about that minimum, and its Huang–Rhys factor counts the phonons in its relaxation. A barrier on the curves is the least classical energy at which the two states meet, with the carrier at its band's edge. Tunnelling or a crossing off the line can make a real activation energy far lower, and a repulsive centre's field adds to it. Marcus's is (released − λ)²/4λ, for the mean relaxation energy λ, where the two are within twofold. A capture is inverted if it releases more than the final charge's relaxation energy. Light's energies are vertical ones, between the level and that band's edge. They're given where they lie in the gap and both charges keep the carrier on the defect, and don't show that it glows. A width is at half height, for a Gaussian. It takes one vibration along the line for all those in the cell, and so is narrower than they would give wherever soft and stiff ones both take part. A cross-section is for direct capture by many phonons alone, into one final structure, and is the coefficient over √(3kT/m), with the density-of-states mass. It leaves out capture through excited or hydrogen-like states, other vibrations, Auger capture and light, so a real one can be far larger. The carrier is taken to be in its band, though many oxides trap holes by themselves. A host's atom between the sites, with an empty site beside it, has sometimes just swung aside by about 1 Å, with its bonds whole. A small v is a vacancy.", "notes_with_values_in_HSE06_unless_they_name_another_method": ["In this host HSE06 traps a hole with no defect, about 0.24 eV from its band's edge. So a defect binds one only by as much as its level is deeper than that.", "Some of these results are doubtful; see the notes after them."], "band_gap_eV": {"HSE06": 4.21, "DD-r²SCAN": 5.54, "HISS": 5.39, "r²SCAN": 3.02}, "level_above_valence_band_eV": {"HSE06": 1.38, "DD-r²SCAN": 2.12, "HISS": 1.98, "r²SCAN": 0.59}, "distance_between_the_minima_u½Å": {"HSE06": 2.76, "DD-r²SCAN": 2.77, "HISS": 2.78, "r²SCAN": 2.56}, "longest_move_of_an_atom_Å": {"HSE06": 0.15, "DD-r²SCAN": 0.16, "HISS": 0.16, "r²SCAN": 0.14}, "part_of_each_relaxation_energy_from_ions_beyond_the_cell_eV": 0.3, "states": [{"charge": 2, "net_spin_μB": 3, "structure_in_HSE06": "One C lies 0.82 Å from a 3-fold site of O, with 1 O at 1.32 Å, 1 Fe at 2.12 Å and 2 Ga at 2.17 Å. One Fe lies on a 6-fold site of Ga, with 5 O at 1.92 to 2.10 Å and 1 C at 2.12 Å. Those two atoms are 2.12 Å apart.", "relaxation_energy_eV": {"HSE06": 1.16, "DD-r²SCAN": 1.28, "HISS": 1.31, "r²SCAN": 0.92}, "phonon_energy_meV": {"HSE06": 31, "DD-r²SCAN": 33, "HISS": 33, "r²SCAN": 30}, "Huang_Rhys_factor": {"HSE06": 32.0, "DD-r²SCAN": 34.0, "HISS": 35.0, "r²SCAN": 24.0}}, {"charge": 1, "net_spin_μB": 4, "structure_in_HSE06": "One C lies 0.73 Å from a 3-fold site of O, with 1 O at 1.44 Å, 2 Ga at 1.99 Å and 1 Fe at 2.09 Å. One Fe lies on a 6-fold site of Ga, with 5 O at 1.93 to 2.10 Å and 1 C at 2.09 Å. Those two atoms are 2.09 Å apart.", "relaxation_energy_eV": {"HSE06": 1.29, "DD-r²SCAN": 1.4, "HISS": 1.42, "r²SCAN": 1.11}, "phonon_energy_meV": {"HSE06": 34, "DD-r²SCAN": 36, "HISS": 36, "r²SCAN": 33}, "Huang_Rhys_factor": {"HSE06": 33.0, "DD-r²SCAN": 34.0, "HISS": 35.0, "r²SCAN": 28.0}}], "electron_capture": {"reaction": "C_O–Fe_Ga(+2) + e⁻ → C_O–Fe_Ga(+1)", "centre": "attractive", "energy_released_eV": {"HSE06": 2.83, "DD-r²SCAN": 3.42, "HISS": 3.41, "r²SCAN": 2.44}, "barrier_rests_on_an_extended_curve_in": "DD-r²SCAN and HISS", "Marcus's_barrier_eV": {"HSE06": 0.53, "DD-r²SCAN": 0.81, "HISS": 0.77, "r²SCAN": 0.5}, "emitted_light_eV": {"HSE06": 1.54, "DD-r²SCAN": 2.03, "HISS": 1.99, "r²SCAN": 1.33}, "its_width_at_0_K_eV": {"HSE06": 0.56, "DD-r²SCAN": 0.58, "HISS": 0.59, "r²SCAN": 0.53}, "absorbed_light_that_frees_the_carrier_eV": {"HSE06": 3.99, "DD-r²SCAN": 4.7, "HISS": 4.72}, "doubts_on_the_cross_section": "The coupling along the line is very weak, as it is where symmetry forbids it, so other vibrations, or a band just past the edge, may carry the capture. An attractive centre often captures much faster through its hydrogen-like states.", "direct_multiphonon_cross_section_at_300_K_cm²": {"HSE06": 6e-23, "DD-r²SCAN": "under 1e-24", "HISS": "under 1e-24", "r²SCAN": 3e-22}, "in_HSE06": {"coupling_eV_per_u½Å": 0.0002, "coupling_taken_at": "C_O–Fe_Ga(+1)", "Sommerfeld_factor_at_300_K": 15.0, "coefficient_at_300_K_cm³_per_s": 1.4e-15, "cross_section_cm²": {"150 K": 8.4e-24, "450 K": 3.9e-22}, "its_activation_energy_near_300_K_eV": 0.11}}, "hole_capture": {"reaction": "C_O–Fe_Ga(+1) + h⁺ → C_O–Fe_Ga(+2)", "centre": "repulsive", "energy_released_eV": {"HSE06": 1.38, "DD-r²SCAN": 2.12, "HISS": 1.98, "r²SCAN": 0.59}, "barrier_rests_on_an_extended_curve_in": "r²SCAN", "barrier_on_the_curves_eV": {"HSE06": 0.01, "r²SCAN": 0.04}, "Marcus's_barrier_eV": {"HSE06": 0.0, "DD-r²SCAN": 0.12, "HISS": 0.07, "r²SCAN": 0.04}, "emitted_light_eV": {"HSE06": 0.22, "DD-r²SCAN": 0.84, "HISS": 0.67}, "its_width_at_0_K_eV": {"DD-r²SCAN": 0.54}, "absorbed_light_that_frees_the_carrier_eV": {"HSE06": 2.67, "DD-r²SCAN": 3.52, "HISS": 3.4, "r²SCAN": 1.69}, "doubts_on_the_cross_section": "A point charge overstates the repulsion of so heavy or weakly screened a carrier.", "direct_multiphonon_cross_section_at_300_K_cm²": {"HSE06": 1.2e-19, "DD-r²SCAN": 2.6e-21, "HISS": 1.3e-20, "r²SCAN": 3.1e-20}, "its_range_among_the_hybrids_in_decades": 1.7, "in_HSE06": {"coupling_eV_per_u½Å": 0.018, "coupling_taken_at": "C_O–Fe_Ga(+2)", "Sommerfeld_factor_at_300_K": 1.4e-05, "coefficient_at_300_K_cm³_per_s": 7.4e-13, "cross_section_cm²": {"150 K": 4.1e-21, "450 K": 5.8e-19}, "its_activation_energy_near_300_K_eV": 0.11}}, "agreement_between_methods": {"the_level_lies": {"in the gap's lower half": "HSE06, DD-r²SCAN, HISS and r²SCAN"}, "the_lower_barrier_on_the_curves_is": {"the hole's": "HSE06, DD-r²SCAN, HISS and r²SCAN"}, "the_electron's_capture_is": {"inverted": "HSE06, DD-r²SCAN, HISS and r²SCAN"}, "the_hole's_capture_is": {"inverted": "HSE06, DD-r²SCAN and HISS", "not inverted": "r²SCAN"}, "range_of_λ_among_the_hybrids_as_percent_of_its_mean": 11}, "atoms_in_HSE06": {"orbital_that_takes_the_carrier": "By Löwdin's projections at x = 0.5 and one k-point, which can make like atoms differ, it has 50% on C1 (mostly p), 9% on O1 (mostly p), 8% on Ga1 (mostly p) and 8% on Ga2 (mostly p), and 1% on the half of the atoms that is furthest from the defect.", "bonds_and_near_distances_that_change_most_Å_from_+2_to_+1": ["Ga2–C1 2.170 → 1.995", "Ga1–C1 2.167 → 1.993", "O1–C1 1.320 → 1.437", "Ga4–O1 2.110 → 2.002", "Ga3–O1 2.101 → 1.995", "Ga2–O7 1.848 → 1.902"], "columns": "atom | place at x = 0, in Å from the defect's middle | move to x = 1, in Å | moments at x = 0 and 1, in μB | Bader charges likewise", "nearest_atoms": ["C1 | -1.03 0.00 0.24 | -0.04 0.00 -0.09 | -0.78 -0.31 | 0.07 -0.38", "Fe1 | 1.03 0.00 -0.24 | -0.05 0.00 0.01 | 3.92 3.92 | 1.84 1.82", "O1 | -1.27 0.00 1.53 | -0.03 0.00 0.03 | -0.23 -0.06 | -1.28 -1.24", "O2 | 1.18 1.51 -1.41 | 0.01 0.01 0.00 | 0.14 0.13 | -1.30 -1.31", "O3 | 1.19 -1.51 -1.41 | 0.01 0.00 0.00 | 0.14 0.13 | -1.30 -1.31", "O4 | 2.90 0.00 0.44 | -0.02 0.00 0.01 | 0.11 0.09 | -1.33 -1.33", "O5 | 0.86 -1.55 1.16 | -0.01 -0.01 0.00 | 0.04 0.05 | -1.31 -1.32", "O6 | 0.85 1.55 1.16 | -0.01 0.01 0.00 | 0.04 0.05 | -1.31 -1.32", "Ga1 | -2.05 1.59 -0.84 | 0.14 -0.03 0.07 | -0.11 -0.02 | 1.87 1.82", "Ga2 | -2.04 -1.59 -0.84 | 0.13 0.03 0.07 | -0.11 -0.02 | 1.87 1.82", "O7 | -3.36 -1.49 0.45 | -0.01 -0.04 -0.01 | -0.04 -0.01 | -1.32 -1.34", "Ga3 | -0.40 -1.66 2.47 | -0.08 0.06 -0.04 | -0.02 0.00 | 1.96 1.97", "Ga4 | -0.40 1.67 2.48 | -0.08 -0.07 -0.04 | -0.02 0.00 | 1.96 1.97"]}, "curves_in_HSE06": {"columns": "x | Q in u½Å | the cell's energy in eV above its own minimum, of C_O–Fe_Ga(+2) | of C_O–Fe_Ga(+1). Brackets mark a point that the curve leaves out, as one charge's electrons are changing their state there or before it, and a dash one that wasn't obtained.", "points": ["-1.71 | -4.73 | 2.611 | (5.515)", "-1.27 | -3.49 | 1.405 | (4.447)", "-0.83 | -2.30 | 0.602 | 3.125", "-0.40 | -1.11 | 0.141 | 1.897", "0.00 | 0.00 | 0.000 | 0.992", "0.25 | 0.69 | 0.054 | 0.568", "0.50 | 1.38 | 0.216 | 0.257", "0.75 | 2.07 | 0.485 | 0.066", "1.00 | 2.76 | 0.859 | 0.000", "1.37 | 3.78 | 1.584 | 0.148", "1.74 | 4.80 | (2.308) | 0.610", "2.11 | 5.82 | – | 1.409", "2.49 | 6.88 | – | 2.609"]}, "host_crystal": {"primitive_cell_Å": ["0.0000 3.0398 0.0000", "-1.3888 0.0000 5.6410", "6.1283 -1.5199 0.0022"], "supercell_matrix": [[-2, -2, -1], [-4, 1, 0], [1, -1, -2]], "nearest_image_Å": 12.6, "means_over_directions_in_r²SCAN": {"optical_permittivity": 3.78, "static_permittivity": 11.0, "mean_longitudinal_optical_phonon_meV": 80}, "masses_of_one_band_and_valley_in_HSE06": {"electron": {"density_of_states": 0.27, "harmonic_mean": 0.27}, "hole": {"density_of_states": 3.7, "harmonic_mean": 3.6}}}, "notes_on_the_results": {"notes_with_values_in_HSE06_unless_they_name_another_method": ["This C_O–Fe_Ga(+2) lies 0.97 eV above the lowest that was found at that charge, and so is metastable. The level between the two charges' lowest states is at 2.35 eV from the valence band's edge.", "C_O–Fe_Ga(+2) is never the lowest charge (a negative U), by at least 0.10 eV: +3 and +1 are equal at 2.45 eV from the valence band's edge.", "C_O–Fe_Ga(+2) has opposed moments, and may be a broken-symmetry stand-in for its true spin state.", "C_O–Fe_Ga(+1) has opposed moments, and may be a broken-symmetry stand-in for its true spin state.", "In r²SCAN the carrier changes its orbital on the defect between the minima. The curves keep to one orbital, so barriers beyond that change are less sure."]}, "run_times": ["HSE06 relaxation and search for lower electronic states in our DFT code, 4 runs (170 atoms): 28 to 66 s each on one H100.", "HSE06 in our DFT code: both charges' relaxations, the points of both curves, and the searches for lower electronic states (170 atoms): 339 s on one H100.", "HSE06 relaxation of the perfect supercell, and band edges in the primitive cell, in our DFT code (170 atoms): 19 s on one H200.", "HSE06 electron–phonon couplings with the band edges in our DFT code (170 atoms): 200 s on one H100.", "DD-r²SCAN in our DFT code: both charges' relaxations, the points of both curves, and the searches for lower electronic states (170 atoms): 329 s on one H100.", "DD-r²SCAN relaxation of the perfect supercell, and band edges in the primitive cell, in our DFT code (170 atoms): 17 s on one H200.", "HISS in our DFT code: both charges' relaxations, the points of both curves, and the searches for lower electronic states (170 atoms): 380 s on one H100.", "HISS relaxation of the perfect supercell, and band edges in the primitive cell, in our DFT code (170 atoms): 51 s on one H200.", "r²SCAN in our DFT code: both charges' relaxations, the points of both curves, and the searches for lower electronic states (170 atoms): 2,258 s on 32 vCPUs (AMD EPYC 9755).", "r²SCAN relaxation of the perfect supercell, and band edges in the primitive cell, in our DFT code (170 atoms): 20 s on 32 vCPUs (AMD EPYC)."]}